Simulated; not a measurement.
{"formula": "NpTaO4", "space_group": "P2/c", "property": "relaxed structure and formation energy", "method": {"name": "r²SCAN+U (U = 1 eV on Np)", "program": "dft", "known_error": "On 18 oxides and halides of Np and Pu in our tests, each left out of the fit of its elements' energies, it missed measured formation enthalpies by 0.04 eV per atom on average, but, partly against estimated enthalpies, it put some halides 0.05 to 0.27 too low."}, "notes": ["A learned potential took the relaxation's first steps, and DFT finished it. No distortion of lower symmetry was looked for, except any that an order of spins or orbitals brings, so the crystal may be unstable against one.", "The values with spin–orbit coupling rest on a further run, with no atom moved and the spins started along c. All the others leave it out.", "The hull is built from a list of measured and predicted phases of these elements, in the same method. Most of those were relaxed by a learned potential and then loosely by DFT, which in a few left the potential's cell as it was.", "The energies of the metals with a U, and of O₂, F₂ and Cl₂, each have a shift that is fitted to measured formation enthalpies.", "A label such as O1 counts that element's sites, in the structure's order.", "The formation energy is relative to Np's fitted energy, bcc Ta and O₂'s fitted energy.", "Our list of phases has no other structure of this formula, so none was compared.", "The moments on neptunium are the spins alone, without the orbital moment, which opposes the spin and is usually as large or larger. The real moments on neptunium, and their order, may be quite different, or they may vanish.", "Neptunium has no stable isotope, so this crystal is radioactive.", "The formation energy isn't corrected for spin–orbit coupling.", "In our tests on NpO₂ and PuO₂, the gap in r²SCAN+U was 0.9 to 1.4 eV too narrow (against the measured gaps in McCleskey et al., J. Appl. Phys. 113, 013515, 2013).", "With spin–orbit coupling a gap in r²SCAN+U is usually too narrow, so it needn't be nearer the real one than the gap without.", "r²SCAN+U can choose the wrong magnetic order, or give one to a crystal that really has none."], "caution": "Some of these results are doubtful; see the notes after them.", "structure": {"cell": {"a": 5.273, "b": 5.636, "c": 5.459, "beta": 97.13}, "sites": [["Np", "2e", 0, 0.2293, 0.25], ["Ta", "2f", 0.5, 0.681, 0.25], ["O", "4g", 0.2571, 0.0962, 0.6149], ["O", "4g", 0.2784, 0.4358, 0.9962]], "relaxed_in": "r²SCAN+U (U = 1 eV on Np)", "before_relaxation": {"source": "a calculated one from the Open Quantum Materials Database", "space_group": "P2/c", "cell": {"a": 5.283, "b": 5.621, "c": 5.47, "beta": 96.94}, "sites": [["Np", "2e", 0, 0.2316, 0.25], ["Ta", "2f", 0.5, 0.6839, 0.25], ["O", "4g", 0.2589, 0.0912, 0.6122], ["O", "4g", 0.2764, 0.4384, 0.9925]]}}, "values": {"formation_energy_eV_per_atom": -3.439, "energy_above_hull_meV_per_atom": 0, "band_gap_eV": 1.63, "gap_is_direct": false, "least_direct_gap_eV": 1.73, "density_g_per_cm3": 9.94, "volume_Å3_per_atom": 13.41, "magnetic_order": "antiferromagnetic", "kind_of_order_is_decided_in_this_method": true, "net_moment_μB_per_formula_unit": 0.0, "band_gap_with_spin_orbit_eV": 1.31, "dimensions_of_bonding": 3, "is_polar": false, "nearest_neighbours_Å": {"Ta–O": 1.88, "Np–O": 2.39}, "neighbours": {"Np": "8 O at 2.39 to 2.65 Å", "Ta": "6 O (2 at 1.88, 2 at 2.00 and 2 at 2.19 Å)", "O1": "1 Ta at 1.88 Å and 2 Np at 2.39 and 2.45 Å", "O2": "2 Ta at 2.00 and 2.19 Å (109° apart) and 2 Np at 2.44 and 2.65 Å"}, "shortest_distances_of_other_pairs_Å": {"Ta–Ta": 3.41, "Np–Ta": 3.59, "Np–Np": 3.76}, "lowest_mixture_of_other_formulas": [{"formula": "NpTa7O19", "space_group": "P-6c2", "share_of_atoms": 0.529, "formation_energy_eV_per_atom": -3.268, "structure_is_by_analogy": true}, {"formula": "NpO2", "space_group": "Fm-3m", "share_of_atoms": 0.441, "formation_energy_eV_per_atom": -3.662, "structure_is_from": "the Materials Project"}, {"formula": "Ta", "space_group": "P-42_1m", "share_of_atoms": 0.029, "formation_energy_eV_per_atom": -0.01, "lies_below_the_elements_reference": true, "structure_is_from": "the Materials Project"}], "energy_above_that_mixture_meV_per_atom": -92}, "notes_on_the_results": {"notes": ["Through its 8 O, Np shares edges with 4 Np and 4 Ta, and corners with 4 Ta. Through its 6 O, Ta shares edges with 4 Np and 2 Ta, and corners with 4 Np.", "The relaxed crystal is itself among the listed phases, one from OQMD.", "Occupations of the f shells' natural orbitals, out of 1 for each spin, with U = 1 eV on Np: Np, majority 0.99 × 2, 0.98 × 2, 0.04, 0.03, 0.02 and minority 0.04, 0.03 × 2, 0.02 × 2, 0.01 × 2. These 5f orbitals are found without spin–orbit coupling, which would mix them, so the real states are combinations of them.", "The electrons with a U may settle in several states, and this is the lowest that a search found in this cell.", "The band gap is indirect, from the zone-boundary point k = (0.5, 0, −0.5) to a point near k = (0.3, 0.5, 0.36). The least direct gap lies at a point near k = (0.29, 0.5, 0.36). Here k is in the reciprocal axes of the conventional cell."]}, "run_times": {"relaxation_and_ground_state": ["The learned potential PET-OMat, first guess at the structure, which DFT may not use (12 atoms): 10 s on 4 vCPUs (Intel Xeon).", "r²SCAN+U single point, 17 runs (spin-polarised): from 19 s (12 atoms, 64 k-points, light settings) to 67 s (12 atoms, 60 k-points) on 4 vCPUs, summing to 9.5 min.", "r²SCAN+U single point, 6 runs (spin-polarised): from 8 s (24 atoms, 32 k-points, light settings) to 69 s (12 atoms, 224 k-points) on 16 vCPUs, summing to 2.6 min.", "r²SCAN+U search for the lowest filling of the orbitals, 2 runs (12 atoms, 3×3×3 k-mesh, spin-polarised, light settings): 46 to 54 s each on 4 vCPUs (Intel Xeon).", "r²SCAN+U relaxation (12 atoms, 60 k-points, spin-polarised, 10 steps): 61 s on 16 vCPUs (AMD EPYC).", "r²SCAN+U single point with band energies, 2 runs (12 atoms, 224 k-points, spin-polarised): 44 s (bands at 16 k-points) and 68 s (bands at 128 k-points) on 16 vCPUs (Intel Xeon).", "r²SCAN+U single point with band energies (12 atoms, 36 k-points, bands at 15 k-points, spin-polarised): 73 s on 4 vCPUs (Intel Xeon).", "r²SCAN+U+SOC single point with band energies, 2 runs (12 atoms, 36 k-points): 61 s (bands at 15 k-points) and 7.9 min (with a search for the band edges over many further k-points) on 16 vCPUs.", "Together these used 4.7 vCPU-hours."]}}